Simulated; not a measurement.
{"formula": "NaVSi2O6", "space_group": "C2/c", "property": "relaxed structure and ground state", "method": {"name": "optB88-vdW", "program": "VASP 6.6.1", "in_general": "The crystal is relaxed with density functional theory in VASP, a plane-wave PAW code, using optB88-vdW, a nonlocal van der Waals functional, with spin. DFT starts from a learned potential's guess (PET-MAD or PET-OMat) where that lies near the starting structure, and from the starting structure too where the guess goes far. A few collinear magnetic orders are tried wherever a moment survives, and the relaxation keeps the starting symmetry unless such an order lowers it. All this is at 0 K, for perfectly ordered crystals, without zero-point energy, spin–orbit coupling or a Hubbard U. VASP gives the energies, forces and stresses, and our own optimiser moves the atoms and the cell, with the stress corrected for the finite cutoff.", "caveats": ["This functional's exchange is a GGA's, which makes a magnetic insulator's gap far too narrow, or closes it. In our test rev-vdW-DF2 gave NiCl₂ 1.0 eV, where HSE06 gave 4.2."]}, "notes": ["This functional's exchange is a GGA's, which makes a magnetic insulator's gap far too narrow, or closes it. In our test rev-vdW-DF2 gave NiCl₂ 1.0 eV, where HSE06 gave 4.2."], "structure": {"cell": {"a": 9.719, "b": 8.714, "c": 5.304, "beta": 106.14}, "sites": [["Na", "4e", 0, 0.1964, 0.25], ["V", "4e", 0, 0.5917, 0.25], ["Si", "8f", 0.2083, 0.0924, 0.7609], ["O", "8f", 0.1163, 0.4168, 0.1472], ["O", "8f", 0.1365, 0.2593, 0.6878], ["O", "8f", 0.1468, 0.013, 0.9913]], "relaxed_in": "optB88-vdW", "starting_structure": "a measured one from the Crystallography Open Database", "before_relaxation": {"space_group": "C2/c", "cell": {"a": 9.634, "b": 8.741, "c": 5.296, "beta": 106.9}, "sites": [["Na", "4e", 0, 0.1986, 0.25], ["V", "4e", 0, 0.5949, 0.25], ["Si", "8f", 0.2082, 0.0906, 0.7608], ["O", "8f", 0.1153, 0.4205, 0.144], ["O", "8f", 0.139, 0.2569, 0.6946], ["O", "8f", 0.1476, 0.0092, 0.9868]]}}, "values": {"volume_Å3_per_atom": 10.79, "density_g_per_cm3": 3.48, "formation_energy_eV_per_atom": -2.743, "band_gap_eV": 0.35, "least_direct_gap_eV": 0.35, "magnetic_order": "antiferromagnetic", "net_spin_moment_μB_per_formula_unit": 0.0, "largest_atomic_spin_moment_μB": 1.45}, "measured": ["Measured at 296 K: a = 9.634 Å, b = 8.741 Å, c = 5.296 Å and β = 106.90° (Ohashi et al., Acta Crystallographica C, 1994; COD 2010143). The relaxed volume is 1.1% larger. In the measured cell, the relaxed fractional coordinates put every atom within 0.05 Å of its measured place."], "notes_on_the_results": {"notes": ["Relaxed NaVSi₂O₆: space group C2/c, 20 atoms in the primitive cell, 10.79 Å³ per atom, 3.48 g/cm³", "Neighbours: Na has 8 O (6 at 2.37 to 2.45 and 2 at 2.75 Å). V has 6 O (2 at 1.95, 2 at 2.06 and 2 at 2.10 Å) [VO₆ octahedron, angles 84 to 96°]. Si has 4 O at 1.61 to 1.66 Å [SiO₄ tetrahedron, angles 105 to 117°]. O1 has 1 Si at 1.64 Å, 2 V at 2.06 and 2.10 Å and 1 Na at 2.37 Å. O2 has 1 Si at 1.61 Å, 1 V at 1.95 Å (Si–O–V 146°) and 1 Na at 2.40 Å. O3 has 2 Si at 1.65 and 1.66 Å (138° apart) and 2 Na at 2.45 and 2.75 Å. The shortest Na–Si distance is 3.03 Å, V–V 3.10 Å, Si–Si 3.10 Å, Na–V 3.23 Å and V–Si 3.27 Å.", "Formation energy: −2.743 eV per atom, from bcc Na (space group Im-3m), bcc V (space group Im-3m), Si (space group Fd-3m) and O₂ molecules.", "Magnetism: antiferromagnetic, with no net moment. Spins are opposed in all of the V–V pairs at 3.10 Å. The spins form alternating (001) layers, 2.5 Å apart. The moments within atomic spheres, whose radii are about 0.4 of each atom's shortest bond and so grow with it, are V ±1.45 μB.", "No state is clearly lower than this one, of those found from 11 collinear starts. On the structure relaxed from parallel spins, rougher runs with fewer k-points give the states these energies in meV per V, by the share of V–V pairs that are opposed: parallel, 0; half at 3.11 Å and half at 5.56 Å, +2.9; none at 3.11 Å and half at 5.56 Å, +3.4; half at 3.11 Å and none at 5.56 Å, +4.1; all at 3.11 Å and none at 5.56 Å, +7.0; this order (all at 3.11 Å and all at 5.56 Å), +7.1. With each relaxed and with the full k-points, this state lies 12.8 meV per V below parallel spins. The list leaves out further states, from +4.9 up. In the list, the state at 0 is a metal.", "Band gap (optB88-vdW): 0.35 eV, direct, at the zone-boundary point k = (1, 0, 0). The valence bands are as high at a point near k = (0.1, 0.67, 0), to within 0.01 eV. Here k is in the reciprocal axes of the conventional cell."]}, "run_times": {"this_calculation": ["VASP, optB88-vdW single point, 19 runs: from 54 s (20 atoms, 60 k-points, light settings) to 19 min (40 atoms, 48 k-points, spin-polarised) on 32 vCPUs (AMD EPYC), summing to 2.1 h.", "The learned potential PET-OMat, finite-difference Hessian to precondition DFT's relaxation, 5 runs: from 9 s (20 atoms) to 17 s (40 atoms) on 4 vCPUs (AMD EPYC), summing to 66 s.", "VASP, optB88-vdW relaxation, 5 runs (spin-polarised): from 6.4 min (20 atoms, 45 k-points, 5 steps) to 31 min (40 atoms, 24 k-points, 5 steps) on 32 vCPUs (AMD EPYC), summing to 80 min.", "VASP, optB88-vdW single point with band energies (20 atoms, 96 k-points, bands at 231 k-points, spin-polarised): 7.1 min on 32 vCPUs (AMD EPYC).", "Together these used 116 vCPU-hours."]}}